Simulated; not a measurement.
{"material": "amorphous SiO₂/largely crystalline HfO₂ with an oxide layer of 75% Sc and 25% Y", "family": "dipole layers between amorphous silica and largely crystalline hafnia", "design": {"dopant": "Y", "codopant": "Sc", "share": 75}, "added_cations_1e14_per_cm2": {"Sc": 5.44, "Y": 1.81}, "method": "Learned potentials made this structure. NEP89 quenched the two films, and PET-MAD relaxed them, and then, with every mass set to 25 u, melted the middle of the stack at 5000 K, held it at 3200 K for 4.5 ps, cooled it to 1400 K in 9 ps and then to 100 K, and relaxed it. r²SCAN at 500 eV (PAW, Γ point, dipole correction) then relaxed it for up to 12 steps, towards 0.12 eV/Å. Atoms tagged 0 stayed where the potentials put them, and those tagged 2 moved as one body. The undoped stacks' and crystalline oxides' values were calculated beforehand in the DFT code, with the same PAW files. A threshold shift is the vacuum step of a blank, which is the same stack with a layer of HfO₂, less this stack's.", "check_against_measurements": "This method missed its check: for six elements, differences between mean shifts were 0.32 V off, where 0.25 was allowed and predicting no change gives 0.44. That supports a large change's direction, and not its size. The other quantities are unchecked. Measured with Sc alone, in other stacks: −0.05 V for a whole film of its oxide, with fixed charge taken out (Adachi et al., ECS Transactions 11(4), 157, 2007). Measured with Y alone, in other stacks: −0.14 V for 0.1 nm of its oxide, and −0.22 V for 0.7 nm (Zheng et al., IEEE Transactions on Electron Devices, 2022).", "limits": "There is no silicon channel, gate metal or fixed charge, and the layer was put at the interface by hand. The potentials have no explicit long-range electrostatics. PET-MAD's energies favour large dipoles more than r²SCAN's do, so it probably exaggerates differences between layers. The slab's free faces can set its gap. The melt's height is fixed by an assumed volume for each oxide, which the added thickness mostly repeats.", "note": "This is one small glass. Its step scatters from glass to glass by 0.6 to 1.2 V, depending on the layer, so only the mean of many is a prediction. A state's shares are as the DFT code divides it among the atoms, and another division would give other shares.", "zero_of_the_shifts": "The blank only adds HfO₂ to HfO₂, which should shift nothing, yet its vacuum step lies 0.26 ± 0.05 V from that of the stack with no layer, for an unknown cause. So the zero of these shifts is unsure by about that much, and those from the blank were mostly more negative than the measured ones. This layer's mean shift is negative from the blank and positive from the stack with no layer, so the calculation doesn't show which way it moves a threshold.", "threshold_shift_of_all_cells_V": {"mean": -0.136, "standard_error": 0.066, "cells": 128, "mean_from_the_stack_with_no_layer": 0.129}, "r2SCAN": {"vacuum_step_hafnia_less_silica_eV": -1.99, "slab_gap_eV": 3.941, "highest_filled_state_shares": {"O": 0.94, "Si": 0.02, "Hf": 0.01, "Sc": 0.02, "Y": 0.01}, "lowest_empty_state_shares": {"O": 0.39, "Si": 0.0, "Hf": 0.6, "Sc": 0.01, "Y": 0.0}, "threshold_shift_V": 0.529, "largest_force_left_eV_per_angstrom": 0.108, "dopants": {"Sc": {"effective_coordination_number": 4.96, "oxygen_bond_angstrom": 2.077, "share_of_its_oxygens_on_Si": 0.33, "share_of_its_oxygens_on_Hf": 0.67}, "Y": {"effective_coordination_number": 5.22, "oxygen_bond_angstrom": 2.232, "share_of_its_oxygens_on_Si": 0.5, "share_of_its_oxygens_on_Hf": 0.58}}, "Si_O_Si_bridges": 41, "oxygens_on_one_Si": 14, "O_O_bonds": 0}, "structure_from_the_learned_potentials": {"cell_angstrom": [10.5, 10.5, 29.0], "elements": "O Si O O O O O O O O O O O Si Si Si O O Si Si O O O O Si Si O Si Si O Si O Si O O O O Si O Si Si O O O Si O O O O O Si O O O O O O O Si O Si O Si O O Si Si Si Si O O O Hf O O Hf Hf O O O O O O O O O O O O Hf O O O Hf O Hf O O O O O O Hf O Hf O O Hf Hf Hf O O Hf O O O Hf Hf O O O O Hf O Hf Hf O Hf O Hf O Hf O O Hf Hf O O O Hf O O O Hf O O O Sc O O Sc Y Sc Y O Sc O Sc Sc O O O O O", "tags": "01100111000100001100110111110001100100111000001010010110000111100011001111121122222111212221111211212221112211212222112211212122112221122211121211111111111111111111", "positions_angstrom": [[9.02, 7.674, 6.156], [9.127, 9.101, 12.131], [1.19, 6.81, 10.715], [6.569, 7.898, 8.765], [5.704, 0.952, 7.807], [3.127, 8.649, 12.997], [5.614, 9.152, 12.005], [2.396, 1.772, 9.807], [7.184, 9.766, 6.218], [5.627, 4.313, 5.589], [6.888, 3.154, 7.474], [1.875, 4.179, 10.77], [9.786, 10.264, 6.115], [10.114, 6.482, 6.494], [3.222, 9.884, 6.436], [6.782, 3.162, 5.846], [9.068, 8.049, 13.357], [0.582, 6.585, 14.992], [4.653, 4.762, 6.855], [9.652, 3.538, 6.13], [5.582, 5.955, 10.401], [3.639, 7.932, 10.526], [3.261, 10.345, 7.988], [5.805, 2.705, 9.841], [6.152, 5.674, 11.899], [2.162, 7.836, 9.838], [3.46, 10.496, 11.334], [1.022, 5.268, 14.162], [9.175, 4.836, 8.752], [6.327, 1.685, 5.355], [5.993, 0.391, 6.283], [6.943, 10.223, 10.052], [4.029, 9.03, 11.678], [0.166, 2.249, 5.988], [3.303, 5.57, 6.431], [0.203, 5.208, 12.61], [5.41, 5.811, 7.821], [2.508, 6.942, 6.848], [10.255, 1.412, 16.256], [5.509, 2.73, 11.43], [7.715, 8.912, 9.459], [2.224, 7.022, 8.44], [3.272, 8.268, 6.355], [9.987, 6.098, 8.086], [8.67, 9.215, 6.646], [1.891, 0.118, 5.814], [8.649, 8.412, 10.704], [4.352, 3.371, 7.692], [7.982, 10.217, 12.485], [10.084, 5.055, 5.683], [0.534, 0.724, 6.518], [9.877, 4.693, 10.254], [1.067, 7.062, 6.136], [1.524, 1.996, 12.312], [6.342, 3.976, 12.091], [8.748, 9.251, 8.268], [8.274, 3.358, 5.274], [9.363, 3.619, 7.713], [5.638, 2.512, 8.28], [3.94, 2.934, 11.678], [6.62, 10.391, 11.649], [5.268, 6.285, 13.053], [0.739, 5.285, 11.025], [4.597, 10.316, 5.715], [0.81, 0.624, 8.147], [6.348, 6.304, 9.021], [2.432, 2.695, 11.156], [5.541, 4.943, 16.777], [2.168, 0.381, 9.037], [7.698, 5.417, 9.016], [0.063, 9.797, 12.144], [1.669, 9.404, 9.761], [8.81, 10.44, 16.576], [8.403, 0.988, 18.422], [7.22, 9.159, 19.948], [1.971, 0.759, 23.293], [2.009, 10.189, 19.576], [0.213, 6.068, 19.882], [3.72, 7.158, 23.725], [3.72, 9.965, 23.666], [7.219, 9.967, 23.673], [7.222, 1.908, 23.724], [3.721, 4.716, 23.671], [8.978, 3.588, 17.855], [7.169, 3.572, 19.838], [1.859, 6.289, 17.957], [8.961, 4.762, 21.717], [5.602, 1.145, 18.382], [8.969, 7.483, 21.91], [8.97, 0.761, 23.296], [5.469, 10.01, 21.712], [1.997, 3.435, 18.156], [4.339, 5.888, 16.271], [5.28, 9.991, 19.562], [0.342, 0.898, 19.564], [1.971, 6.01, 23.298], [1.778, 0.469, 14.496], [7.702, 6.063, 11.925], [8.96, 10.011, 21.712], [6.044, 1.343, 12.034], [7.218, 4.718, 23.679], [5.47, 4.762, 21.716], [5.472, 0.76, 23.297], [3.92, 6.095, 19.354], [5.618, 5.074, 19.671], [5.427, 8.526, 18.118], [3.72, 1.906, 23.723], [0.221, 3.346, 22.198], [9.209, 7.353, 15.105], [2.006, 4.93, 19.514], [1.968, 4.758, 21.715], [0.263, 8.873, 20.126], [3.722, 8.596, 22.195], [1.971, 2.231, 21.906], [5.471, 7.483, 21.912], [1.968, 10.006, 21.71], [3.501, 7.508, 17.855], [9.01, 4.979, 19.493], [0.218, 9.965, 23.663], [0.221, 7.158, 23.723], [1.832, 8.809, 18.082], [7.805, 8.48, 16.222], [0.221, 8.595, 22.194], [3.652, 0.812, 19.933], [7.221, 3.351, 22.2], [9.194, 10.233, 19.751], [7.222, 7.159, 23.726], [3.721, 3.347, 22.197], [0.133, 3.598, 19.986], [7.01, 2.458, 17.852], [0.222, 1.906, 23.722], [8.969, 6.012, 23.301], [5.473, 2.233, 21.912], [9.06, 6.443, 17.873], [7.397, 7.701, 18.232], [5.472, 6.011, 23.301], [8.971, 2.235, 21.909], [0.219, 4.716, 23.669], [7.329, 6.287, 19.92], [1.77, 9.924, 16.183], [3.744, 3.641, 20.12], [1.97, 7.48, 21.908], [10.393, 9.174, 15.888], [7.22, 8.6, 22.198], [3.639, 8.776, 19.957], [8.598, 5.473, 14.562], [3.178, 8.476, 16.001], [1.873, 10.334, 12.573], [6.602, 3.957, 16.069], [7.566, 1.505, 16.142], [0.485, 2.101, 14.092], [3.728, 6.932, 14.308], [0.252, 7.468, 18.493], [8.763, 3.533, 15.572], [0.611, 3.902, 14.961], [3.67, 2.279, 18.571], [9.163, 2.781, 13.569], [0.276, 2.404, 18.203], [8.672, 4.609, 12.676], [2.298, 0.774, 17.67], [5.12, 3.795, 17.957], [9.139, 9.034, 18.192], [6.338, 5.954, 17.765], [2.536, 5.315, 13.734]]}, "structure_after_r2SCAN": {"cell_angstrom": [10.5, 10.5, 29.0], "elements": "O Si O O O O O O O O O O O Si Si Si O O Si Si O O O O Si Si O Si Si O Si O Si O O O O Si O Si Si O O O Si O O O O O Si O O O O O O O Si O Si O Si O O Si Si Si Si O O O Hf O O Hf Hf O O O O O O O O O O O O Hf O O O Hf O Hf O O O O O O Hf O Hf O O Hf Hf Hf O O Hf O O O Hf Hf O O O O Hf O Hf Hf O Hf O Hf O Hf O O Hf Hf O O O Hf O O O Hf O O O Sc O O Sc Y Sc Y O Sc O Sc Sc O O O O O", "tags": "01100111000100001100110111110001100100111000001010010110000111100011001111121122222111212221111211212221112211212222112211212122112221122211121211111111111111111111", "positions_angstrom": [[9.02, 7.674, 6.156], [9.087, 8.993, 12.117], [1.188, 6.774, 10.729], [6.569, 7.898, 8.765], [5.704, 0.952, 7.807], [3.092, 8.556, 12.923], [5.612, 9.071, 11.982], [2.415, 1.762, 9.81], [7.184, 9.766, 6.218], [5.627, 4.313, 5.589], [6.888, 3.154, 7.474], [1.867, 4.144, 10.797], [9.786, 10.264, 6.115], [10.114, 6.482, 6.494], [3.222, 9.884, 6.436], [6.782, 3.162, 5.846], [9.036, 7.854, 13.253], [0.376, 6.329, 15.026], [4.653, 4.762, 6.855], [9.652, 3.538, 6.13], [5.562, 5.918, 10.383], [3.647, 7.895, 10.478], [3.261, 10.345, 7.988], [5.778, 2.659, 9.849], [6.144, 5.602, 11.866], [2.152, 7.814, 9.841], [3.498, 10.452, 11.323], [0.889, 5.061, 14.161], [9.175, 4.836, 8.752], [6.327, 1.685, 5.355], [5.993, 0.391, 6.283], [6.962, 10.215, 10.069], [4.035, 8.973, 11.644], [0.166, 2.249, 5.988], [3.303, 5.57, 6.431], [0.136, 5.112, 12.589], [5.41, 5.811, 7.821], [2.508, 6.942, 6.848], [9.95, 1.161, 16.058], [5.482, 2.655, 11.434], [7.711, 8.904, 9.448], [2.224, 7.022, 8.44], [3.272, 8.268, 6.355], [9.987, 6.098, 8.086], [8.67, 9.215, 6.646], [1.891, 0.118, 5.814], [8.631, 8.353, 10.673], [4.352, 3.371, 7.692], [7.939, 10.088, 12.539], [10.084, 5.055, 5.683], [0.534, 0.724, 6.518], [9.871, 4.66, 10.248], [1.067, 7.062, 6.136], [1.491, 1.904, 12.282], [6.336, 3.903, 12.06], [8.748, 9.251, 8.268], [8.274, 3.358, 5.274], [9.363, 3.619, 7.713], [5.638, 2.512, 8.28], [3.921, 2.876, 11.72], [6.608, 10.325, 11.661], [5.267, 6.185, 13.039], [0.729, 5.249, 11.039], [4.597, 10.316, 5.715], [0.81, 0.624, 8.147], [6.348, 6.304, 9.021], [2.415, 2.656, 11.178], [5.268, 4.61, 16.591], [2.168, 0.381, 9.037], [7.698, 5.417, 9.016], [-0.006, 9.742, 12.154], [1.666, 9.398, 9.791], [8.521, 10.127, 16.376], [8.1, 0.643, 18.229], [6.938, 8.797, 19.754], [1.676, 0.378, 23.098], [1.71, 9.832, 19.386], [-0.078, 5.696, 19.7], [3.425, 6.776, 23.53], [3.425, 9.583, 23.471], [6.924, 9.585, 23.479], [6.927, 1.527, 23.529], [3.426, 4.334, 23.476], [8.667, 3.252, 17.66], [6.875, 3.202, 19.663], [1.597, 5.937, 17.817], [8.666, 4.381, 21.522], [5.322, 0.791, 18.212], [8.674, 7.102, 21.715], [8.675, 0.38, 23.101], [5.174, 9.629, 21.517], [1.708, 3.08, 17.979], [4.083, 5.618, 16.158], [4.993, 9.633, 19.369], [0.045, 0.527, 19.326], [1.676, 5.628, 23.103], [1.632, 0.257, 14.413], [7.692, 5.972, 11.856], [8.664, 9.629, 21.517], [6.038, 1.28, 12.052], [6.923, 4.336, 23.484], [5.174, 4.38, 21.522], [5.177, 0.379, 23.102], [3.653, 5.731, 19.2], [5.352, 4.716, 19.485], [5.159, 8.165, 17.935], [3.425, 1.524, 23.529], [-0.074, 2.965, 22.003], [8.994, 7.074, 14.971], [1.729, 4.56, 19.332], [1.673, 4.376, 21.52], [-0.032, 8.51, 19.941], [3.427, 8.214, 22.0], [1.676, 1.85, 21.711], [5.176, 7.101, 21.717], [1.673, 9.625, 21.516], [3.219, 7.162, 17.71], [8.72, 4.622, 19.305], [-0.077, 9.584, 23.468], [-0.074, 6.776, 23.529], [1.53, 8.458, 17.892], [7.526, 8.162, 16.031], [-0.074, 8.213, 21.999], [3.362, 0.439, 19.756], [6.926, 2.97, 22.006], [8.901, 9.872, 19.551], [6.927, 6.778, 23.531], [3.426, 2.965, 22.002], [-0.171, 3.222, 19.798], [6.721, 2.112, 17.643], [-0.073, 1.525, 23.528], [8.674, 5.63, 23.106], [5.178, 1.852, 21.717], [8.779, 6.098, 17.703], [7.119, 7.358, 18.039], [5.177, 5.629, 23.107], [8.676, 1.853, 21.715], [-0.076, 4.334, 23.474], [7.047, 5.937, 19.754], [1.532, 9.602, 16.017], [3.454, 3.264, 19.929], [1.676, 7.099, 21.713], [10.135, 8.926, 15.721], [6.925, 8.219, 22.003], [3.346, 8.404, 19.748], [8.434, 5.206, 14.41], [2.967, 8.194, 15.874], [1.844, 10.239, 12.472], [6.308, 3.639, 15.839], [7.267, 1.17, 15.941], [0.309, 1.862, 13.994], [3.64, 6.78, 14.198], [-0.028, 7.105, 18.309], [8.466, 3.23, 15.358], [0.448, 3.655, 14.862], [3.39, 1.909, 18.381], [9.038, 2.584, 13.371], [-0.031, 2.066, 17.999], [8.633, 4.436, 12.488], [2.031, 0.429, 17.5], [4.842, 3.449, 17.754], [8.872, 8.687, 17.993], [6.11, 5.574, 17.592], [2.406, 5.158, 13.74]]}, "run_times": ["melt and quench of 2 cells with the learned potential PET-MAD, 64 runs (164 atoms): 3,015 to 5,520 s each on 4 vCPUs (AMD EPYC, Intel Xeon).", "r²SCAN relaxation, 128 runs (164 atoms): 101 to 997 s each on 16 vCPUs (AMD EPYC, Intel Xeon).", "HSE06 single point, 4 runs (164 atoms): 421 to 898 s each on 16 vCPUs (AMD EPYC, Intel Xeon)."]}